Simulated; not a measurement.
{"formula": "SrC2", "space_group": "I4/mmm", "property": "spin–orbit splittings at the band edges", "method": {"name": "r²SCAN with spin–orbit coupling", "program": "dft", "known_error": "In our tests on 11 semiconductors with no atom heavier than tellurium, r²SCAN's split-off energies were typically 5% under the measured ones (in Carrier and Wei, arXiv:cond-mat/0403409), while its gaps are usually too narrow, and its spin splittings have had only one test against measurement (Sakano et al., arXiv:1205.3005)."}, "notes": ["The bands, and so the gap, were made self-consistent with spin–orbit coupling, with no atom moved.", "The crystal has an inversion, which with time reversal keeps every level twofold, so no band's spins are split.", "Coordinates of k are in the reciprocal axes of the conventional cell.", "The remaining notes are on the crystal's structure and ground state.", "The gap in r²SCAN is typically 20 to 30% too narrow, by our tests."], "values": {"r²SCAN_gap_without_the_coupling_eV": 2.01, "r²SCAN_gap_with_the_coupling_eV": 2.0, "valence_top_at": "near k = (0, 0, 0.78)", "conduction_bottom_at": "zone-boundary point k = (0.5, 0.5, 0)", "valence_spin_splitting_meV": 0, "valence_spin_splitting_coefficient_α_eV_Å": 0, "conduction_spin_splitting_meV": 0, "conduction_spin_splitting_coefficient_α_eV_Å": 0}, "structure": {"cell": {"a": 4.101, "c": 6.806}, "sites": [["Sr", "2a", 0, 0, 0], ["C", "4e", 0, 0, 0.408]], "relaxed_in": "r²SCAN", "starting_structure": "a calculated one from the Materials Project"}, "ground_state": {"method": "r²SCAN", "program": "dft", "energy_above_hull_meV_per_atom": 11, "magnetic_order": "none"}, "notes_on_the_results": {"notes": ["Without the coupling, neither edge is a threefold level that lies clear of the other bands, so no split-off energy is given."]}, "run_times": {"this_property": ["r²SCAN+SOC single point with band energies (3 atoms, 144 k-points, with a search for the band edges over many further k-points): 6 s on 4 vCPUs (AMD EPYC)."]}}